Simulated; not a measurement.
{"film": "amorphous In–Si oxide (In:Si = 5:1)", "defect": "an oxygen vacancy", "series": "Oxygen vacancies in amorphous In–Si oxide (In:Si = 5:1), from site to site", "method": "Plane-wave PAW DFT in our DFT code, at the one k-point (¼, ¼, ¼) and at the film's own fixed lattice. r²SCAN found the structures, with the middle of a smooth cutoff at 330 eV in the searches and then at 540 eV. HSE06, DD-PBE0 and HISS are single points at those structures, at 510 eV. DD-PBE0 has 1/ε∞ = 0.274 of exact exchange, by the film's calculated ε∞, and HISS is a double range-separated hybrid. An even number of electrons was relaxed without spin, and then tested for a lower magnetic state in r²SCAN, but in the hybrids only at saddles with a narrow gap. \"HSE06, relaxed\" is no single point, but has each structure converged again in HSE06. At each charge DFT relaxed starting structures about the site, and for a full shell that stayed there a learned potential proposed more. The lowest form at the site was taken, which needn't be the lowest in the cell. Where hops were searched, it then settled, step by step, into any lower minimum that it reaches with its electrons kept, either over less than 0.2 eV or, if that minimum is no hop away, by a way no higher than its lowest hop. Values are for the settled form unless they say otherwise. A vacancy lies at that O site of the perfect film which is left over when all O are matched to those by the least movement, so it can move while trapped electrons stay on some of the same metals. An ionised one often settles at another site, and its main level then includes that move. Annealing, which wasn't done, would let an ionised one find lower sites and the glass close up further about it, and so raise its levels. Where no other start held two electrons, some moved metals or an O by 1 to 3 Å to make room for them, and how fast such a form arises is unknown. A formation energy has the Fermi level at the conduction edge, counts O from ½O₂ and H from ½H₂ at rest, and has Kumagai and Oba's correction for a charge's images. A level (q/q′) is the Fermi level at which those charges tie. Levels are counted from the same method's conduction edge in the perfect cell, with its atoms at rest, so a negative one is in the gap and a positive one in the band. That edge is at Γ, from a 2×2×2 mesh. Electrons that spread over more than a quarter of the atoms are the band's, and give no value. Atoms' shares and charges, lengths and harmonic wavenumbers are r²SCAN's. A free energy adds the ideal gas and three modes for each atom that comes or goes, and no other change in the film's vibrations or edges. To see whether the glass itself had relaxed, each full shell's form was undone, with any missing O put back in the best of up to 25 holes. A form one hop away wasn't, and may include such a gain. It's the end of one of the lowest few hops, and others may end lower. A metal counts as bonded to O and to H within 2.65 and 2.45 Å for In and 2.15 and 1.95 Å for Si. A bond to O is broken or made if it passes that by 0.15 Å on both sides. Coordinates are in Å from the O, the vacant site, the H or the middle of two H.", "film's_making": "The film is modelled by 6 cubic and periodic cells of 155 atoms, with no surface and no hydrogen of their own. They're fully oxidised (In at +3, Si at +4), so no cation dopes them, and they have no carriers. A learned potential cooled each from a melt, at 30 K/ps from 1,900 to 700 K, at no pressure. Its cations began mixed at random, and cells so small can't show whether they would separate. r²SCAN relaxed the cells to zero pressure, though a cube keeps a shear stress, mostly of 1 to 2 GPa, and aged them: it put a vacancy (neutral, and +2) or a proton at each O, or a hydride beside each metal atom, relaxed, undid that and relaxed again, and kept forms that were over 0.04 eV lower with no O–O or metal–metal bond. A wider search can still find lower ones. A sputtered or ALD film isn't made so, and its structure may differ.", "known_errors": "A random sample of defects was repeated, across some tens of amorphous oxides of In or Sn with various other cations. At the same structures, 34 r²SCAN levels differed in VASP by 0.03 eV, and 70 formation energies by 0.05 (root mean squares; 2 and 4% of the gap). From each method's conduction edge, 136 levels lay on average 0.53 eV higher in r²SCAN than in the RPA with G₀W₀'s edge, and 0.38 higher in HSE06 (20 and 14% of G₀W₀'s gap). DD-PBE0's and HISS's differed from the RPA's by 2 and 4% of it (root mean squares), though their gaps are 19 and 23% wider. None of those was a one-electron level, or that of a hydroxyl's own search. The following tests are of the same methods in amorphous In–Ga–Zn oxides, and not in this film. At 34 sites r²SCAN's search was repeated with twice the effort and another seed. Of their 60 forms, 49 kept their energy within 0.05 eV. Seven came out lower, by up to 0.4 eV (about 30% of r²SCAN's gap), and four higher, by up to 0.75. Forms in five compositions were relaxed again in cells eight times as large, in r²SCAN at the lower cutoff and with no new search. Some bare vacancies then gave their electrons to the band, and fell by 0.4 to 1.5 eV (30% of r²SCAN's gap or more), so the small cell can hold forms that a film wouldn't. They were all three neutral ones whose filled level lay within 0.3 eV of the conduction edge, three of 13 from there to 0.7, and seven of nine at +1 within 0.6, but none of 13 deeper forms. With electrons kept at the defect, 39 levels moved by 0.05 eV (root mean square; 4% of that gap), and 81 formation energies by 0.06, but 20 others, in which more than five atoms move over 0.5 Å, by 0.18 (15%). Where the ionised vacancy barely stays at its site, how far it settles depends on the search. ", "lab_check": "Nothing that this method gives for defects in this film has been checked against measurements. Against six measured amorphous oxides with Sn or Mg, HSE06's gaps were on average 31% too narrow, and HISS's and DD-PBE0's 12 and 15% off (root mean squares). What follows is of the same method in oxides of In, Ga and Zn alone. We found no measured thermodynamic level or formation energy of this defect in an amorphous film, so those and their trends with composition are unchecked. In crystalline ZnO, each method makes the vacancy deep, with no stable +1 charge, as is observed. Its filled level's depth there was 32% (1.0 eV) less than its absorption peak's energy in HSE06, which misses our bar of 0.8 eV, and 9 to 11% less in DD-PBE0 and HISS. With no bar set, 53 neutral vacancies' filled levels in amorphous InGaZnO₄ were compared with the mean optical depths of states in two sorts of transistor, which were put down to vacancies only by comparison with DFT. On average HSE06's were 17 and 31% too shallow, DD-PBE0's 36 and 13% too deep, and HISS's within 15%. HSE06's gap of amorphous InGaZnO₄ is 21% under measured ones, and DD-PBE0's and HISS's are 8 to 9% over.", "cell": {"atoms": "In50 Si10 O95", "side_Å": 12.71, "film's_density_g/cm³": 6.14}, "site": "cell 2, site 64 (In4), an O that was chosen at random, apart from its cell's others", "that_O_in_the_perfect_film": {"its_metals_(and_how_many_O_each_has)": "In at 2.18 Å (6 O), In at 2.20 Å (4 O), In at 2.20 Å (6 O), In at 2.26 Å (6 O)", "Bader_charge_e": -1.26, "electron's_potential_energy_over_the_mean_at_O_eV": -0.2, "atoms_within_3.5_Å_xyz": "O 0.00 0.00 0.00; In -1.54 0.09 1.54; In 0.43 2.11 -0.41; In 1.36 -1.33 1.11; In -0.14 -1.47 -1.71; O -1.14 1.78 -1.95; O 0.79 0.03 2.79; O -2.12 -1.86 0.82; O 0.66 0.14 -2.86; O 1.55 -2.40 -0.76; O 2.76 0.28 1.11; O -1.00 2.08 1.94; O -3.15 1.01 0.39"}, "cell's_gap_eV": {"r²SCAN": 1.44, "HSE06": 2.38, "DD-PBE0": 3.3, "HISS": 3.27, "HSE06, relaxed": 2.4}, "calculated_static_permittivity_in_the_correction": 13.7, "charges": [{"charge": "+2", "starting_structures": "23, of which 23 went to another place or bonding", "has_settled_at_another_O_site": {"its_metals_(and_how_many_O_each_has)": "In at 2.11 Å (6 O), In at 2.17 Å (6 O), In at 2.18 Å (6 O), In at 2.22 Å (6 O)", "Bader_charge_e": -1.29, "electron's_potential_energy_over_the_mean_at_O_eV": 0.56}, "from_the_chosen_site_Å": 3.87, "film's_change": {"furthest_move": "O by 2.97 Å", "move_over_0.5_Å": "3 O", "bonds_broken": "4 In–O", "bonds_made": "5 In–O"}, "atoms_within_3.5_Å_xyz": "O 1.41 0.15 -0.66; In 0.21 -1.98 -0.90; In 1.77 0.14 1.38; O -1.32 1.45 1.17; In 0.12 1.15 -1.99; O -0.94 -2.13 0.81; In -1.54 -0.48 1.90; O -0.46 -0.86 -2.51; O -2.44 0.75 -1.03; O 0.49 -0.69 2.76; O 1.83 -2.23 0.64; Si -2.51 1.90 0.17; O 0.62 3.01 -1.19; O 1.67 2.19 1.85", "formation_energy_eV": {"r²SCAN": 2.12, "HSE06": 2.05, "DD-PBE0": 2.87, "HISS": 3.0, "HSE06, relaxed": 2.16}, "of_which_the_images'_correction_in_r²SCAN_eV": 0.38}, {"charge": "+1", "starting_structures": "3, of which 3 gave electrons to the conduction band", "no_form": "r²SCAN found none here, and the hybrids weren't tried."}, {"charge": "0", "starting_structures": "35, of which 12 gave electrons to the conduction band", "trapped_electrons": {"of_the_highest_filled_level": "In with 3 O has 24% (and gains 0.67 e), In with 5 O has 8% (and gains 0.23 e)", "closest_of_those_metals": "In–In at 3.26 Å, against 3.43 in the perfect film"}, "film's_change": {"furthest_move": "O by 0.68 Å", "move_over_0.5_Å": "2 O", "bonds_made": "2 In–O"}, "atoms_within_3.5_Å_xyz": "In -1.36 0.26 1.59; In 0.52 2.03 -0.40; In 1.35 -1.51 1.20; O -1.57 -1.68 0.60; In -0.16 -1.65 -1.77; O -1.16 1.67 -1.92; O 0.71 -0.02 2.73; O 0.64 0.03 -2.77; O 2.68 0.17 1.05; O 1.53 -2.40 -0.73; O -3.12 1.04 0.48; O -1.15 2.16 2.31", "trapped_electrons'_Kohn–Sham_level_eV": {"r²SCAN": -0.24, "HSE06": -0.61, "DD-PBE0": -1.37, "HISS": -0.91, "HSE06, relaxed": -0.8}, "formation_energy_eV": {"r²SCAN": 3.95, "HSE06": 3.7, "DD-PBE0": 3.79, "HISS": 4.27, "HSE06, relaxed": 3.69}}], "level_(+2/0)_from_the_conduction_edge_eV": {"r²SCAN": 0.91, "HSE06": 0.83, "DD-PBE0": 0.46, "HISS": 0.64, "HSE06, relaxed": 0.76}, "stable_charge_at_the_conduction_edge,_before_any_hop": {"r²SCAN": "+2", "HSE06": "+2", "DD-PBE0": "+2", "HISS": "+2", "HSE06, relaxed": "+2"}, "those_methods_agree_on_it": true, "notes": ["At charge 0, in r²SCAN, the highest filled level lies over the conduction edge or within 0.3 eV of it, so in a larger cell the band may take its electrons.", "At charge 0, r²SCAN's search found a way under 0.2 eV high on which it gives electrons to the conduction band."], "note_on_the_runs": "A run of rough relaxations has up to four, with the time of all and the steps of the longest.", "run_times": ["rough r²SCAN relaxations of a search, in our DFT code, 23 runs (154 to 155 atoms): 75 to 1,031 s each on 4 vCPUs (AMD EPYC, Intel Xeon).", "relaxations with a learned potential, and not DFT (154 atoms): 6 s on one shared H100.", "r²SCAN relaxation and single point, in our DFT code, 3 runs (154 to 155 atoms): 164 to 237 s each on 8 vCPUs (AMD EPYC).", "single points in HSE06, DD-PBE0, HISS, with the search for lower states, in our DFT code, 2 runs (154 atoms): 821 to 849 s each on 16 vCPUs (AMD EPYC).", "HSE06 relaxation and single point, in our DFT code, 2 runs (154 atoms): 325 to 503 s each on 16 vCPUs (AMD EPYC).", "the molecule O₂ in each method, in our DFT code (2 atoms): 195 s on 8 vCPUs (AMD EPYC).", "r²SCAN force constants by finite differences, in our DFT code (155 atoms): 183 s on 8 vCPUs (AMD EPYC).", "single points in HSE06, DD-PBE0, HISS, with the search for lower states, in our DFT code (155 atoms): 58 s on one H100.", "HSE06 relaxation and single point, in our DFT code (155 atoms): 38 s on one H100.", "single points in r²SCAN, HSE06, DD-PBE0, HISS, with the search for lower states, in our DFT code (155 atoms): 157 s on one H100.", "single points in HSE06, with the search for lower states, in our DFT code (155 atoms): 50 s on one H100."]}